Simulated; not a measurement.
{"step": "RhCl(PF3)2* + Al(CH3)2* → Al(CH3)2Cl* + Rh(PF3)2*", "face": "Rh(211)", "about": "Part of a network of reactions for the thermal atomic layer deposition of Rh on itself. The slab was cut from the crystal at rev-vdW-DF2's lattice (a = 3.811 Å), and is 8.4 Å thick, with its lowest 50% of atoms held. It has (111) terraces three atoms wide, between (100) steps. In rev-vdW-DF2's tests of this slab with Cl, CO and an adatom, a finer k-mesh than the energies' moved an energy of adsorption by up to 0.02 eV (1.3%), a wider cell (where the site was the same) by 0.006 eV (0.4%), and more held layers by 0.03 eV (1.7%), where the percentages are of those energies' mean size. The clean slab has no moment in rev-vdW-DF2, but r²SCAN+rVV10 has a magnetic state that is 2 meV an atom lower, which isn't used.", "method": "Plane-wave PAW DFT in our DFT code. rev-vdW-DF2 made the structures and vibrations, from starts that learned potentials proposed, and r²SCAN+rVV10, optB88-vdW and RPBE are single points on those structures. optB88-vdW is close kin to rev-vdW-DF2, so their agreement shows little, and RPBE has no dispersion, so it binds large fragments too weakly. A star marks what is adsorbed. Each fragment is alone in its cell on a clean face, where a film that grows is crowded and rough. Energies are electronic, with no zero-point energy unless they say so. The slab is Rh120, with its lowest 60 atoms held, in a cell of 1.78 nm² by 25 Å, with a dipole correction. Its k-mesh is 2×2 shifted for structures and 2×2 shifted for energies, which are extrapolated from a Gaussian smearing of 0.2 eV. Each energy had a search for lower electronic states. rev-vdW-DF2's also tested for a magnet, and the other methods have spin only where it found one. Wavenumbers are with the slab held still, so by the reduced mass the stretch of a bond to one of its atoms is too low, by up to about half where that atom is much the lighter. Reactants and products are each at their lowest found, and apart, from runs that aren't among those timed here. For a metal complex that any cycle doses, a whole silane, H2, O2, O3 and N2O, that is only among the forms in which it lands from the gas. Atoms count as bonded within 1.22 times the sum of their covalent radii plus 0.1 Å, and hollows of different stacking aren't told apart.", "search": "The learned potential PET-MAD began 36 scans and 80 guesses with the bonds half made, and refined the lowest. Another learned potential climbed from 32 copies of the lowest tops. A second search began from a low pose of RhCl(PF3)2* that DFT had relaxed. DFT tried 2 of the lowest paths, and a lower one may exist. Moves between sites and conformers are taken to be faster than the step. One calculator jumped between all these structures, which is the likely cause of any warning on its trajectory's energy.", "known_errors": ["Against 15 barriers of small molecules on Ru, Rh, Ir and NiAl, derived from measurements (three are those of functionals that match molecular beams, one of them RPBE), the mean absolute error was 0.41 eV (46% of the mean size) in rev-vdW-DF2, 0.50 (55%) in r²SCAN+rVV10, 0.35 (39%) in optB88-vdW and 0.16 (18%) in RPBE. On average rev-vdW-DF2 put the 7 from the gas 0.56 eV (77%) too low, the 5 splittings on the surface 0.29 eV (31%) too low and the 3 recombinations 0.28 eV (22%) too high. In rev-vdW-DF2, 29 differences between them of over 0.2 eV (0.87 on average) were 58% off, and 86% had the right sign. So rev-vdW-DF2 missed our pass mark (0.2 eV and 25%, with differences under 50% off and 85% right in sign). RPBE met it. Trends between faces are barely tested. No measured case had a halogen, a precursor or a large ligand, or was on Mo or a silicide.", "In all 26 whole reactions that were checked against tabulated enthalpies (of metal halides, carbonyls and RuO₄), all four methods put the way from the gaseous precursor to the film too far uphill, by a mean 1.6 to 1.9 eV a molecule (47% to 57% of the mean size). Their spread doesn't show this error, and how it's shared among the steps is unknown.", "A random 162 steps were searched again on PET-MAD alone, about three times as hard and from another seed. In rev-vdW-DF2 its top was over 0.1 eV lower (about 14% of a typical barrier) in 24, and that much higher in 11. Only 10 of the lower ones were converged saddles that lead to the products, and those were at most 0.5 eV lower.", "As a test of the program alone, VASP made r²SCAN+rVV10 single points on the same structures for 1099 steps of smaller fragments without spin. Its barriers differed from our DFT code's by a mean 0.004 eV (0.6% of their mean size), and by at most 0.03."], "outcome": "On the lowest proposed path DFT couldn't converge this step's saddle, so the barrier is only an estimate, which may be too high or too low. The top is no stationary point: DFT relaxed it with its reacting coordinates held where PET-MAD's path was highest, and with springs on any other bond within the adsorbate that was about to part. ", "reaction_energy_eV": {"rev-vdW-DF2": -0.02, "r²SCAN+rVV10": 0.12, "optB88-vdW": -0.2, "RPBE": -0.58, "range": "0.70 eV, 304% of their mean size (0.32 eV without RPBE)", "signs": "differ"}, "in_rev-vdW-DF2": {"apart": {"RhCl(PF3)2*": "Rh to 5 Rh; Cl to 3 Rh; P to 1 Rh", "Al(CH3)2*": "Al to 5 Rh; C to 1 Rh (×2)", "Al(CH3)2Cl*": "Al to 3 Rh; C to 1 Rh; Cl to 1 Rh", "Rh(PF3)2*": "Rh to 5 Rh"}, "at_the_top": {"bonds_to_the_slab_Å": {"Rh1–Rh(s)": [2.56, 2.57, 2.73, 2.97, 3.04], "Cl2–Rh(s)": [2.43, 2.45], "P8–Rh(s)": [2.24], "Al11–Rh(s)": [2.5, 2.53, 2.56], "C16–Rh(s)": [2.21]}, "own_bonds_Å": {"Rh1–P4": 2.16, "F3–P4": 1.58, "P4–F5": 1.59, "P4–F6": 1.58, "Rh1–P8": 2.47, "F7–P8": 1.59, "P8–F9": 1.68, "P8–F10": 1.6, "Cl2–Al11": 2.58, "Al11–C12": 1.95, "Al11–C16": 2.21}, "bader_charge_e": 0.33, "bader_charges_e": {"Rh1": -0.07, "Cl2": -0.51, "F3": -0.8, "P4": 2.41, "F5": -0.81, "F6": -0.79, "F7": -0.79, "P8": 2.22, "F9": -0.78, "F10": -0.8, "Al11": 2.11, "C12": -0.71, "C16": -0.47}, "work_function_eV": {"clean": 5.14, "with_it": 5.31}, "d_band_centre_of_the_bonded_atoms_when_clean_eV": -1.81, "largest_move_of_a_slab_atom_Å": 0.26, "structure_Å": "Rh1 0.00 0.00 0.90; Cl2 -2.83 1.49 2.06; F3 1.57 -2.19 2.69; P4 0.28 -1.28 2.62; F5 -0.79 -2.42 2.90; F6 0.34 -0.71 4.09; F7 0.06 2.34 2.80; P8 1.21 1.99 1.75; F9 2.00 3.42 2.15; F10 2.25 1.18 2.66; Al11 -4.62 -0.29 1.50; C12 -4.92 -1.25 3.17; H13 -4.05 -1.88 3.40; H14 -5.80 -1.90 3.08; H15 -5.08 -0.56 4.02; C16 -6.16 1.29 1.43; H17 -6.61 2.27 1.21; H18 -5.58 1.48 2.36; H19 -6.99 0.60 1.63; Rh(s) -0.51 0.61 -1.53; Rh(s) 0.05 -2.04 -1.35; Rh(s) 1.31 2.28 -0.48; Rh(s) 1.97 -0.33 -0.71; Rh(s) -2.59 0.13 0.06; Rh(s) -3.24 2.84 0.06; Rh(s) -5.19 1.04 -0.54; Rh(s) -4.55 -1.63 -0.69"}}, "notes": ["Whatever has over nine atoms other than H is in a wider cell than the rest. Each energy is taken against its own cell's clean slab."], "doubts": ["Some of these results are doubtful; see the notes after them."], "notes_on_the_results": {"doubts": ["RhCl(PF3)2* is 0.16 eV higher in rev-vdW-DF2 in the lowest pose found with no bond past the usual limit."]}, "run_times": ["a search for a fragment's poses with the learned potential PET-MAD (130 atoms): 2,266 s on 16 vCPUs (AMD EPYC).", "a search for a step's saddles with the learned potential PET-MAD, 2 runs (139 atoms): 3,445 to 6,457 s each on 16 vCPUs (AMD EPYC).", "rev-vdW-DF2 search for a saddle and its ends in our DFT code, with the learned potential PET-MAD choosing the steps (139 atoms): 6,037 s on 16 vCPUs (Intel Xeon).", "rev-vdW-DF2 relaxation of a slab in our DFT code (120 atoms): 124 s on 16 vCPUs (AMD EPYC).", "rev-vdW-DF2 single point on a slab in our DFT code, with a search for lower electronic states, 3 runs (120 to 139 atoms): 351 to 678 s each on 16 vCPUs (AMD EPYC, Intel Xeon).", "r²SCAN+rVV10 single point on a slab in our DFT code, with a search for lower electronic states, 2 runs (120 to 139 atoms): 295 to 1,149 s each on 16 vCPUs (AMD EPYC, Intel Xeon).", "optB88-vdW single point on a slab in our DFT code, with a search for lower electronic states, 2 runs (120 to 139 atoms): 85 to 190 s each on 16 vCPUs (AMD EPYC, Intel Xeon).", "RPBE single point on a slab in our DFT code, with a search for lower electronic states, 2 runs (120 to 139 atoms): 87 to 174 s each on 16 vCPUs (AMD EPYC, Intel Xeon).", "searches for saddles and their ends with a learned potential, and not DFT (139 atoms): 37 s on one shared H100.", "rev-vdW-DF2 force constants of an adsorbate by finite differences in our DFT code, 4 runs (139 atoms): 1,569 to 2,916 s each on 16 vCPUs (AMD EPYC, Intel Xeon)."]}